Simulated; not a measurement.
{"what": "The least recoil energy that knocks SO off a surface, as in sputtering and in the ion step of plasma atomic layer etching", "surface": "a monolayer of MoS₂, then modified (added O: 12 in the cell, or 8.6 per nm²)", "kick": "It's given to the group SO, led by its S, along the outward normal. All its atoms get the same velocity, whereas a real collision usually hits one. Of a recoil of the S alone, only 67% would be the motion of the group as a whole, so its threshold could be quite different.", "series": "Other records change the material, its ending, the modifier, its coverage, the kicked atoms or the angle.", "method": "Born–Oppenheimer molecular dynamics in plane-wave PAW DFT, with r²SCAN in VASP, a cutoff of 400 eV and no dipole correction. It has Γ alone, Gaussian smearing of 0.08 eV, whose free energy it follows, and the PAW files Mo, O and S.", "search": "The kicked atoms are given one common velocity, and the rest start still, at 0 K. Velocity Verlet moves them on VASP's forces, with no thermostat and a time step that keeps each move under about 0.1 Å. As bonds stretch, the electrons are solved again from spin-polarised starts, and a lower state is taken. A trial near the threshold then goes back to about where that state became the lower. The energy that it still gains is added to the outward motion of the kicked atoms and their ligands. A trial ends once the leading atom has turned back, or has come clear, with whatever it carries, by 2.5 Å more than the covalent radii's sum and at least 4 Å, or by 0.8 Å less once it's over the whole slab and pulled by under 0.2 eV/Å. One that does neither in 1.6 ps or 700 steps, or that nears the slab's next image, counts as not leaving. One that is clear counts as leaving if it has energy to spare. That is its kinetic energy along the normal, less the binding that remains and the numerical drift of the total energy, of which a hot molecule, or one with atoms that weren't kicked, is charged only its rise's share. The binding comes from the slab and the fragment calculated apart, each neutral and as it stands. Kicks are tried until one that takes it off and one that doesn't lie within 6%. That assumes that a stronger kick never does less, which can fail where the atom runs into others or can take them with it. Where that seemed likely, a weaker kick was tried too.", "limits": "This is one site and one direction, and counts only the first flight. What leaves is taken to be neutral, and the electrons stay in their lowest state that was found. Their total spin is free to change, which a real flight may be too quick for, and would then cost more. There are no vibrations, which would spread the threshold, and no spin–orbit coupling, which would lower it for a heavy open-shell atom. It isn't the ion energy at which sputtering begins, since an ion passes on only part of its energy, and that has to be turned outwards.", "check_against_measurements": "Three thresholds in r²SCAN were checked against electron-beam damage. A threshold's largest part is the energy to free an atom, which was checked by 24 elements' cohesive energies, without zero-point or spin–orbit terms. In r²SCAN those are a mean of 0.36 eV (6%) off, and the differences between elements 0.51 eV (25%), of which 94% have the right sign. The three thresholds meet the marks that were set beforehand, and those differences miss theirs, of 20%. Neither check has a surface of this sort, so it's unchecked.", "slab": "Mo₁₆O₁₂S₃₂, over 140 Å². The sheet has the bulk crystal's lattice, and hangs free. The modified layer is the lowest, in r²SCAN+rVV10 in our DFT code, of those that learned potentials proposed after 17,007 trial structures. A plasma leaves a layer that is less ordered, and often thicker. Its lattice is r²SCAN+rVV10's, from our DFT code. Its free atoms were relaxed in r²SCAN in VASP, to a largest force of 0.03 eV/Å.", "the_kicked_atoms": {"about": "In r²SCAN, before the kick. Bonds are judged by distance, up to 1.25 times the covalent radii's sum, but none is counted between a compound's cations, and only one for an H on a non-metal. Bader's charges scatter by about 0.1 e between like atoms.", "kicked_mass_Da": 48.1, "depth_of_the_S_under_the_highest_atom_Å": 3.25, "bonds_to_the_rest_Å": {"S–O": [1.53, 1.83]}, "bonds_within_the_group_Å": {"S–O": [1.44]}, "Bader_charges_e": {"the_kicked_S": 2.39, "the_whole_group": 1.11, "mean_of_the_atoms_that_hold_it": {"O": -1.1}}, "the_slab's_gap_on_these_k_points_eV": 0.39, "the_slab's_moment_μB": 2.0}, "frozen_removal_energy": {"about": "The energy to take the kicked atoms far away with every atom frozen, theirs and the slab's, as single points on the r²SCAN structure. The slab and the free atoms are each neutral, and each the lowest that a few starting spins led to. The other methods start from r²SCAN's electronic states, and only rVV10 has long-range dispersion. Nothing relaxes, so it's more than a desorption energy.", "eV": {"r²SCAN": 4.57, "r²SCAN+rVV10": 4.83, "PBEsol": 4.7, "RPBE": 3.36, "HSE06": 5.03}, "the_methods": "agree that it costs energy", "spread_eV": 1.67, "spread_%_of_r²SCAN's": 36.5, "moments_in_r²SCAN_μB": {"free SO": 2, "the slab that is left": 0.03}}, "trials_in_r²SCAN": [{"kick_eV": 2.915, "outcome": "SO₂ comes clear, but would fall back", "after_fs": 619, "steps_calculated": 209, "highest_rise_of_the_group's_centre_Å": 6.41, "binding_that_remains_eV": 0.08, "spare_eV": -0.03, "drift_of_the_total_energy_%_of_the_kick": 16.1}, {"kick_eV": 3.075, "outcome": "SO₂ leaves", "after_fs": 401, "steps_calculated": 137, "highest_rise_of_the_group's_centre_Å": 6.17, "binding_that_remains_eV": 0.04, "spare_eV": 0.05, "drift_of_the_total_energy_%_of_the_kick": 10.0}, {"kick_eV": 4.021, "outcome": "SO₂ leaves", "after_fs": 222, "steps_calculated": 82, "highest_rise_of_the_group's_centre_Å": 5.55, "binding_that_remains_eV": 0.06, "spare_eV": 0.99, "drift_of_the_total_energy_%_of_the_kick": 4.7}, {"kick_eV": 6.702, "outcome": "SO₂ leaves", "after_fs": 146, "steps_calculated": 73, "highest_rise_of_the_group's_centre_Å": 5.64, "kinetic_energy_along_the_normal_eV": 3.64, "binding_that_remains_eV": 0.05, "spare_eV": 3.43, "drift_of_the_total_energy_%_of_the_kick": 2.7}], "the_slowest_flight_that_left": {"about": "The rise, the kinetic energy and the pull are along the normal, for the centre of mass of the kicked atoms with any ligands that hung on them, less any that have broken away. Their moment is that within the PAW spheres, which hold only part of it.", "columns": ["fs", "rise_Å", "kinetic_energy_eV", "the_cell's_potential_energy_eV", "pull_back_eV_per_Å", "moment_μB"], "rows": [[15.52, 0.52, 2.5, 0.53, 1.6, 0.04], [33.97, 1.06, 1.76, 0.86, 0.75, 0.13], [53.7, 1.57, 1.6, 0.99, 0.39], [74.37, 2.07, 1.38, 0.99, -0.01, 0.13], [95.37, 2.56, 1.23, 1.11, 1.35, 0.21], [119.37, 3.04, 0.95, 1.32, -0.55, 0.1], [146.37, 3.53, 0.64, 1.53, 0.2, 0.05], [179.37, 4.02, 0.43, 1.71, -0.65, 0.02], [215.36, 4.51, 0.42, 1.83, -0.27, 0.01], [263.36, 5.03, 1.95, 0.08, 0.0], [314.36, 5.5, 0.19, 2.13, 0.54, 0.0], [377.36, 6.0, 0.1, 1.72, 0.58, 0.0]], "hardest_pull_eV_per_Å": 1.63, "at_a_rise_of_Å": 0.61, "as_SO₂_comes_clear": {"angle_from_the_normal_deg": 33, "kinetic_energy_of_its_sideways_motion_eV": 0.1, "kinetic_energy_of_its_rotation_and_vibration_eV": 0.17, "kinetic_energy_of_the_slab_eV": 1.42, "largest_move_of_an_atom_of_the_slab_Å": 2.51}}, "tests_of_the_method": {"The frozen removal energy in r²SCAN on a shifted 2×2 mesh": {"eV": 4.51, "difference_eV": -0.06, "difference_%": -1.4}}, "structure": {"about": "In Å, with atoms counted from 0.", "cell": [[12.693, 0.0, 0.0], [-6.346, 10.992, 0.0], [0.0, 0.0, 21.9]], "symbols": ["S", "S", "S", "S", "S", "S", "S", "S", "S", "S", "S", "S", "S", "S", "S", "S", "Mo", "Mo", "Mo", "Mo", "Mo", "Mo", "Mo", "Mo", "Mo", "Mo", "Mo", "Mo", "Mo", "Mo", "Mo", "Mo", "S", "S", "S", "S", "S", "S", "S", "S", "S", "S", "S", "S", "S", "S", "S", "S", "O", "O", "O", "O", "O", "O", "O", "O", "O", "O", "O", "O"], "positions": [[1.564, 0.919, 1.972], [0.018, 3.719, 1.984], [-1.791, 6.29, 1.674], [-3.112, 9.163, 1.97], [4.755, 0.887, 1.996], [3.155, 3.654, 1.978], [1.496, 6.427, 2.109], [-0.025, 9.026, 2.174], [7.922, 0.844, 2.029], [6.318, 3.633, 1.938], [4.713, 6.43, 1.988], [3.102, 9.134, 2.067], [11.105, 0.907, 1.995], [9.489, 3.602, 1.931], [7.867, 6.408, 1.911], [6.325, 9.176, 1.974], [-0.009, 1.865, 3.541], [-1.673, 4.67, 3.427], [-3.151, 7.221, 3.406], [-4.75, 10.064, 3.518], [3.154, 1.817, 3.529], [1.649, 4.623, 3.558], [-1.08, 6.959, 8.086], [-1.515, 10.093, 3.578], [6.335, 1.836, 3.545], [4.762, 4.565, 3.523], [3.168, 7.282, 3.596], [1.534, 10.073, 3.648], [9.519, 1.817, 3.539], [7.906, 4.564, 3.477], [6.336, 7.336, 3.511], [4.746, 10.071, 3.565], [1.571, 0.908, 5.091], [-0.049, 3.793, 5.049], [-3.291, 5.494, 8.602], [-3.13, 9.063, 5.023], [4.736, 0.952, 5.108], [3.205, 3.626, 5.088], [1.818, 6.464, 6.61], [-0.093, 9.761, 6.727], [7.931, 0.965, 5.133], [6.358, 3.679, 5.086], [4.804, 6.387, 5.103], [3.168, 9.132, 5.145], [11.113, 0.939, 5.109], [9.521, 3.706, 5.036], [7.964, 6.403, 5.017], [6.371, 9.151, 5.09], [-1.804, 6.304, 4.504], [-1.191, 8.766, 7.11], [-3.46, 5.226, 9.982], [-0.267, 7.261, 9.521], [-0.012, 9.403, 4.929], [1.178, 9.316, 7.238], [0.284, 6.39, 6.715], [-4.25, 4.996, 7.676], [2.372, 5.259, 7.169], [1.822, 6.282, 4.848], [-3.058, 7.045, 8.364], [-1.829, 5.104, 8.133]], "held_atoms": [], "kicked_atoms": [39, 53], "direction_of_the_kick": [0, 0, 1], "moves_of_over_0.2_Å_by_the_end_of_the_trial_at_3.075_eV": {"S 2": [0.18, 0.21, 0.3], "S 6": [-0.17, 0.11, 0.37], "S 7": [0.01, 0.43, -0.45], "Mo 17": [0.02, 0.02, 0.21], "Mo 21": [-0.1, -0.02, 0.23], "Mo 22": [0.98, -1.23, 0.59], "S 33": [-0.07, -0.11, 0.17], "S 34": [0.56, 0.59, 0.53], "S 38": [0.08, 0.05, 0.24], "S 39": [-1.3, -0.5, 5.97], "O 49": [0.92, -0.04, 4.81], "O 50": [0.2, 0.16, 0.27], "O 51": [0.91, -2.29, 0.47], "O 52": [0.0, 0.04, -0.36], "O 53": [-3.11, -0.82, 6.58], "O 54": [0.39, 0.87, 0.82], "O 55": [0.7, 1.87, 0.61], "O 56": [-0.94, -0.13, 0.13], "O 57": [-0.07, 0.1, 0.39], "O 58": [1.61, -0.13, 1.17]}}, "run_times": ["r²SCAN relaxation in VASP, 2 runs (60 atoms): 1,342 to 3,814 s each on 16 vCPUs (AMD EPYC).", "single point in VASP (r²SCAN), 8 runs (57 to 60 atoms): 370 to 1,569 s each on 16 vCPUs (AMD EPYC, Intel Xeon).", "single points of a free atom or molecule in VASP, in several spin states (r²SCAN), 5 runs (2 to 3 atoms): 37 to 89 s each on 16 vCPUs (AMD EPYC, Intel Xeon).", "a leg of a r²SCAN trajectory in VASP, 12 runs (60 atoms): 2,741 to 4,614 s each on 16 vCPUs (AMD EPYC, Intel Xeon).", "single points in VASP (r²SCAN, r²SCAN+rVV10, PBEsol, RPBE), 2 runs (58 to 60 atoms): 452 to 754 s each on 16 vCPUs (AMD EPYC, Intel Xeon).", "single points of a free atom or molecule in VASP, in several spin states (r²SCAN, r²SCAN+rVV10, PBEsol, RPBE) (2 atoms): 98 s on 16 vCPUs (AMD EPYC).", "r²SCAN single point in VASP, with Bader's charges by critic2 (60 atoms): 196 s on 16 vCPUs (AMD EPYC).", "single points in VASP (r²SCAN, HSE06), 2 runs (58 to 60 atoms): 954 to 1,431 s each on 16 vCPUs (AMD EPYC).", "single points of a free atom or molecule in VASP, in several spin states (r²SCAN, HSE06) (2 atoms): 139 s on 16 vCPUs (AMD EPYC)."]}